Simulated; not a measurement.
{"formula": "CaCoC2", "space_group": "Cc", "property": "orbital make-up of the electronic states", "method": {"name": "r²SCAN, with Löwdin's projections of the states", "program": "our DFT code", "known_error": "In our tests on 61 crystals, our DFT code and VASP agreed within 0.05 eV on a centre and 1 point on a share nine times in ten, but another choice of orbitals often changes a share by 10 to 60% of itself, and typically moves a centre by 0.1 eV, or by 0.3 for an early metal's d and 0.7 for a metal's p."}, "notes": ["Our DFT code projects the states on free atoms' orbitals, made orthogonal by Löwdin's method, and our own script averages over energy, so counts and shares are approximate.", "A shell's centre is the mean energy of the middle 80% of its filled states, over all its element's atoms, and its marks are the means around their 10% and 90% points. Its count includes its share of the bonds, so a formally empty shell has one too.", "Energies are from the Fermi level, and states are counted down to −12 eV, or −17 for C 2p. A shell may have gaps between its marks, so its centre is a mean and needn't be a level. Weight in a distant band can pull a mark far out, and the centre too.", "Densities of states are of both spins, and are converged to about 5%, except beside narrow peaks and in dips. Those at the Fermi level are averaged over about 0.1 eV, so beside a steep edge they take in its tail.", "The rest of the states lies in shells that aren't named, such as most elements' outer s, or in no orbital, as between the atoms. Most metals' empty p shells aren't projected on, so their neighbours' counts and shares take in part of that weight.", "The empty d shell of Ca is projected on for the shares, and not for the counts.", "The d shell of Ca is wide enough to take in part of the neighbours' states, so its weight at the Fermi level can be too high.", "The remaining notes are on the crystal's structure and ground state.", "r²SCAN puts the magnetic metals Cr, Fe and Co too low in energy beside many of their compounds, so one that has been made can seem unstable, most of all where that element is among its competing phases.", "r²SCAN can give a metal moments that are too large, or that the real one lacks, and can choose the wrong order."], "caution": "The crystal's structure or ground state is in some doubt; see the notes after the results.", "values": {"filled_shells": {"Co 3d": {"electrons_per_atom": 7.8, "centre_eV": -2.11, "lower_mark_eV": -5.0, "upper_mark_eV": -0.7}, "C 2p": {"electrons_per_atom": 3.5, "centre_eV": -4.85, "lower_mark_eV": -9.7, "upper_mark_eV": -1.5}}, "states_at_the_fermi_level_per_eV_per_atom": 0.066, "mean_states_per_eV_per_atom_in_ranges_from_the_fermi_level": {"−1.5 to 0 eV": 0.62, "−0.3 to 0 eV": 0.24, "0 to 0.3 eV": 0.22, "0 to 1.5 eV": 0.29}, "shares_at_the_fermi_level_percent": {"Co 3d": 70, "C 2p": 12, "Ca 3d": 11, "the rest": 7}, "states_at_the_fermi_level_per_eV_per_atom_of_its_element": {"Ca 3d": 0.029, "Co 3d": 0.18, "C 2p": 0.016}}, "structure": {"cell": {"a": 5.354, "b": 5.253, "c": 7.259, "beta": 101.52}, "sites": [["Ca", "4a", 0, 0.0698, 0], ["Co", "4a", 0.0469, 0.4401, 0.6942], ["C", "4a", 0.3165, 0.1861, 0.7747], ["C", "4a", 0.462, 0.0778, 0.9284]], "relaxed_in": "r²SCAN", "starting_structure": "a calculated one from the Alexandria database"}, "ground_state": {"method": "r²SCAN", "program": "our DFT code", "energy_above_hull_meV_per_atom": 62, "magnetic_order": "ferromagnetic"}, "notes_on_the_results": {"notes": ["Within 1.5 eV of the Fermi level the density of states, per eV and atom and averaged over about 0.1 eV, is highest (1.11) at −1.45 eV. It stays above half of that from −2.63 to −0.58 eV, which reaches beyond those 1.5 eV. Within 1.5 eV of the Fermi level it is lowest (0.058) at −0.05 eV.", "The remaining notes are on the crystal's structure and ground state.", "Another structure of this formula, one from OQMD in space group Amm2, lies 5 meV per atom below the crystal."]}, "run_times": {"this_property": ["Our DFT code, r²SCAN single point with density of states, 2 runs (8 atoms, 500 k-points, 2,916-point k-mesh for the density of states, spin-polarised): 2.5 to 2.6 min each on 16 vCPUs (Intel Xeon).", "Of these, the runs added for the analysis of the shells (methods run: r²SCAN) used 42 vCPU-minutes.", "Of these, the runs added for the analysis of the Fermi level (methods run: r²SCAN) used 40 vCPU-minutes.", "A calculation may also rest on runs that weren't added for it."]}}